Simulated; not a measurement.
{"formula": "C20H16N2O2", "space_group": "P-1", "property": "band gap under pressure", "method": {"name": "r²SCAN+rVV10, from cells of slightly less and more volume with the shape and atoms relaxed, at 0 K", "program": "dft", "known_error": "In our tests of r²SCAN on nine mostly stiff crystals without moments, the gap's dE/d ln V was on average 1.0 eV from the measured one and its dE/dP 7 meV per GPa, though a soft crystal's error per GPa can be many times that."}, "notes": ["Its molecules, chains or layers are only weakly bound to one another, so the modulus, and any slope per GPa, is rough.", "The remaining notes are on the crystal's structure and ground state.", "In a crystal of molecules, the gap in r²SCAN+rVV10 was typically 35 to 45% narrower than by G₀W₀ in our tests."], "caution": "Some of these results are doubtful; see the notes after them.", "values": {"gap_slope_with_pressure_meV_per_GPa": -83.3, "gap_slope_with_log_volume_eV": 1.08, "least_direct_gap_slope_with_log_volume_eV": 0.9, "hydrostatic_bulk_modulus_GPa": 13.0}, "structure": {"cell": {"a": 4.527, "b": 9.253, "c": 9.782, "alpha": 68, "beta": 77.09, "gamma": 85.23}, "sites": [["C", "2i", 0.0271, 0.2313, 0.2435], ["C", "2i", 0.0671, 0.2518, 0.3732], ["C", "2i", 0.0835, 0.6274, 0.5866], ["C", "2i", 0.1143, 0.8189, 0.995], ["C", "2i", 0.167, 0.6696, 0.8417], ["C", "2i", 0.2291, 0.8319, 0.1169], ["C", "2i", 0.2593, 0.1513, 0.4703], ["C", "2i", 0.2668, 0.5252, 0.6768], ["C", "2i", 0.31, 0.8583, 0.2145], ["C", "2i", 0.3099, 0.5455, 0.8041], ["H", "2i", 0.0552, 0.6151, 0.4844], ["H", "2i", 0.1343, 0.1885, 0.9744], ["H", "2i", 0.1441, 0.1365, 0.215], ["H", "2i", 0.1764, 0.924, 0.8937], ["H", "2i", 0.2665, 0.176, 0.5704], ["H", "2i", 0.3817, 0.4302, 0.6468], ["H", "2i", 0.3729, 0.8877, 0.3004], ["H", "2i", 0.4587, 0.47, 0.8737], ["O", "2i", 0.2382, 0.6853, 0.9636], ["N", "2i", 0.4169, 0.0381, 0.445]], "relaxed_in": "r²SCAN+rVV10", "starting_structure": "a measured one from the Crystallography Open Database"}, "ground_state": {"method": "r²SCAN+rVV10", "program": "dft", "energy_above_hull_meV_per_atom": 360, "band_gap_eV": 2.29, "magnetic_order": "none"}, "notes_on_the_results": {"notes": ["With 2% less and more volume (steps of 0.02 in ln V), and the shape and atoms relaxed, the pressure changes by +0.28 and −0.24 GPa, which is a bulk modulus of 13.0 GPa. Each 1% of volume changes a by 0.26%, b by 0.40% and c by 0.21%, and the angles too.", "The r²SCAN+rVV10 gap changes by −22 meV when squeezed and by +22 meV when stretched, so dE/d ln V is 1.08 eV and dE/dP is −83.3 meV per GPa.", "The least direct gap changes by −18 meV when squeezed and by +18 meV when stretched, so its dE/d ln V is 0.90 eV and its dE/dP is −69.2 meV per GPa.", "A slope of under 1 eV in the volume is within the method's error, so even its sign is unsure."]}, "run_times": {"this_property": ["r²SCAN+rVV10 relaxation in a fixed cell, 11 runs (40 atoms, 120 k-points): from 19 s (5 steps) to 2.6 min (10 steps) on 16 vCPUs, summing to 11 min.", "r²SCAN+rVV10 single point with band energies, 3 runs (40 atoms): from 7 s (30 k-points, bands at 73 k-points) to 28 s (36 k-points, bands at 88 k-points) on 16 vCPUs, summing to 49 s.", "Together these used 3.2 vCPU-hours."]}}